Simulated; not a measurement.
{"material": "amorphous Zn₇₂Al₂₈ oxide", "nominal_atomic_percent": {"Al": 13.08, "O": 53.27, "Zn": 33.64}, "how_its_cells_were_made": "The learned potential PET-MAD-S 1.6 cooled 6 melts of about 100 atoms (starting temperature 3000 to 3400 K) at 67 to 74 K/ps, with its pressure corrected to DFT's, to 45% of their starting temperature, and then to 300 K in a few ps. VASP, in r²SCAN+rVV10 without spin, then relaxed each glass's atoms and volume at 0 K. Springs kept the hot anions from pairing. So fast a quench leaves more disorder than a real glass has, and the composition may really crystallise or unmix.", "cell": "Number 1 of 6. One cell's values scatter about the glass's.", "atoms_in_the_cell": {"Al": 14, "O": 56, "Zn": 35}, "structure": {"method": "A learned potential's quench, last relaxed in r²SCAN+rVV10 by our DFT code.", "cubic_cell_side_angstrom": 10.79, "positions_angstrom": {"Al": [[1.34, 3.79, 7.11], [0.85, 9.3, 5.49], [7.98, 7.24, 4.08], [4.53, 0.8, 7.32], [6.89, 9.98, 3.05], [6.11, 3.25, 6.56], [5.26, 7.15, 9.26], [0.9, 9.24, 8.61], [0.92, 10.19, 0.7], [10.78, 2.28, 0.69], [6.21, 4.66, 3.85], [5.0, 7.61, 3.78], [9.15, 3.4, 7.01], [0.63, 7.16, 0.25]], "O": [[7.88, 7.48, 5.81], [7.41, 1.32, 9.91], [5.13, 10.39, 0.06], [3.89, 1.23, 8.91], [6.65, 7.5, 10.25], [10.14, 1.49, 10.04], [1.38, 4.91, 8.43], [4.14, 7.99, 2.25], [6.65, 8.24, 3.42], [1.27, 2.05, 7.63], [1.11, 8.5, 1.35], [1.67, 10.37, 9.78], [10.07, 9.64, 0.13], [0.02, 4.95, 3.22], [6.07, 1.62, 7.16], [2.03, 6.69, 3.8], [10.59, 10.69, 5.13], [4.31, 5.77, 9.89], [3.86, 8.14, 9.74], [8.92, 6.74, 8.3], [2.5, 4.36, 5.9], [4.88, 3.06, 0.08], [3.33, 3.93, 2.77], [6.59, 3.49, 2.57], [10.17, 9.84, 8.01], [5.72, 3.24, 4.86], [10.6, 3.97, 6.21], [7.75, 5.55, 3.63], [1.65, 2.63, 0.25], [0.97, 7.61, 9.32], [7.13, 4.61, 10.05], [3.06, 6.86, 7.06], [8.95, 1.64, 7.03], [0.06, 0.83, 1.83], [5.81, 6.94, 7.59], [5.14, 5.96, 4.43], [2.47, 10.77, 1.53], [1.9, 6.02, 0.72], [7.64, 9.86, 7.06], [4.94, 4.15, 7.43], [5.29, 10.71, 3.14], [7.72, 9.91, 1.49], [9.73, 6.73, 0.47], [2.12, 9.77, 4.25], [7.62, 4.15, 6.57], [1.77, 9.63, 7.02], [9.38, 7.93, 3.3], [4.65, 8.63, 5.18], [0.29, 7.65, 5.69], [9.51, 3.92, 8.62], [1.54, 2.1, 4.35], [4.79, 9.87, 7.62], [9.44, 3.35, 1.02], [7.87, 0.25, 4.06], [9.1, 2.64, 3.9], [3.63, 1.08, 5.83]], "Zn": [[9.05, 8.4, 7.29], [1.84, 6.28, 5.69], [3.29, 3.2, 4.55], [8.78, 0.2, 10.77], [6.49, 3.93, 0.84], [1.64, 1.02, 6.01], [6.21, 8.66, 6.56], [7.18, 2.11, 3.85], [7.54, 6.02, 7.11], [3.25, 3.17, 1.08], [4.07, 10.44, 4.61], [5.47, 1.37, 10.24], [3.71, 10.02, 9.5], [9.76, 0.85, 3.46], [10.77, 6.77, 3.9], [1.76, 0.75, 3.07], [3.48, 8.68, 6.84], [10.44, 5.65, 8.56], [0.08, 3.41, 4.39], [4.19, 10.05, 1.69], [8.21, 6.31, 10.14], [2.22, 8.36, 2.89], [9.33, 8.46, 1.46], [4.49, 5.73, 6.42], [1.88, 5.19, 2.51], [8.57, 3.12, 10.03], [10.38, 1.0, 8.22], [2.07, 1.67, 9.43], [9.0, 4.31, 2.63], [8.78, 0.03, 5.84], [5.19, 4.18, 9.29], [2.58, 6.32, 8.92], [6.54, 9.16, 0.19], [7.48, 0.67, 8.1], [3.58, 6.99, 0.62]]}}, "density": {"method": "The volume that VASP's r²SCAN+rVV10 gave after the learned potential's quench.", "known_error": "It was 4% from the measured density (root mean square) in 45 oxide glasses and dense films.", "g_per_cm3": 4.71}, "thermal_conductivity": {"method": "Calculated by the harmonic theory of Allen and Feldman, in r²SCAN+rVV10 without spin, by our plane-wave PAW DFT code. That relaxed the cell's atoms again at its volume, to 0.003 eV/Å, and found its force constants by perturbation theory, at 500 eV and Γ. They were interpolated to 4×4×4 wavevectors, with the long-ranged forces of the Born charges. A mode's diffusivity sums its couplings to the others by the heat flux, and we gave that sum's delta function a Gaussian's standard deviation of 1 meV, which is four spacings of the lower half of the modes. The modes have Bose–Einstein statistics, and the structure is frozen at every temperature. Anharmonicity, the long free paths of sound waves, any electrons' heat and a film's interfaces are left out.", "known_error": "It usually reads low, and it failed its check on films. For about 55 bulk oxide glasses at room temperature, it gave a median 0.8 of the measured value, and 0.65 to 1.1 for eight in ten. About a quarter of those were measured as diffusivities, which we multiplied by our own heat capacities. For 19 oxide and nitride films the median was 0.8 too, but that range was 0.5 to 1.6, and it predicted the changes between one laboratory's films no better than assuming none. In–Zn and In–Ga–Zn oxides read 0.45 to 0.75, and no oxide of Hf or Zr could be checked. Other temperatures are nearly unchecked, and the cold values can be much lower still, as Si₃N₄'s was at 100 K.", "at_300_k_w_per_m_k": 0.741, "along_x_y_and_z_at_300_k_w_per_m_k": [0.773, 0.732, 0.719], "by_temperature_w_per_m_k": {"100 K": 0.427, "150 K": 0.554, "200 K": 0.64, "250 K": 0.699, "300 K": 0.741, "400 K": 0.794, "500 K": 0.824, "600 K": 0.842}}, "dielectric_response": {"method": "Perturbation theory in r²SCAN+rVV10 by our DFT code, on a shifted 2×2×2 mesh, with the ions' part from the harmonic modes at Γ. One soft mode can dominate that part in a cell.", "known_error": "These weren't themselves checked against measurements. In 356 oxide cells both constants were a median 2% above those of a method in VASP, whose static constant erred by about 25% against measured oxides. That one was 1.6 to 1.8 times too high for five of nine films with much La or Zr, and only 0.4 to 0.6 of the four highest measured constants, those of Nb₂O₅, SrTa₂O₆, LaLuO₃ and a bismuth borate.", "electronic_dielectric_constant": 3.59, "static_dielectric_constant": 12.7, "mean_born_charges_e": {"Al": 2.65, "O": -1.94, "Zn": 2.05}}, "run_times": ["r²SCAN+rVV10 relaxation, perturbation theory with a field and Allen–Feldman sums in our DFT code (105 atoms): 594 s on 16 vCPUs (AMD EPYC)."]}